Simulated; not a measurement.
{"formula": "C26H38Ge2N4", "space_group": "P-1", "property": "Bader charges", "method": {"name": "r²SCAN+rVV10, with Bader's analysis of the density", "program": "our DFT code", "known_error": "In our tests on over 100 crystals, our DFT code's and VASP's mean charges of an element differed by 0.01 e in the median, and by about 0.3 e at most, in perchlorates, where our DFT code's match a calculation with all the electrons."}, "notes": ["Sites are numbered by element in the order of the structure's list, and are given only where an element's atoms differ by 0.05 e or more.", "A Bader charge is not an oxidation state: in a salt it's usually smaller, and in an alloy it also counts how the atoms share the space.", "Our own script averages the atoms' charges, and gives any maximum of the density on a bond between two like atoms of a non-metal or metalloid to those atoms.", "The remaining notes are on the crystal's structure and ground state.", "In a crystal of molecules, the gap in r²SCAN+rVV10 was typically 35 to 45% narrower than by G₀W₀ in our tests."], "structure": {"cell": {"a": 5.765, "b": 6.193, "c": 18.232, "alpha": 98.64, "beta": 91.24, "gamma": 99.88}, "sites": [["N", "2i", 0.0379, 0.0924, 0.3807], ["N", "2i", 0.1039, 0.1411, 0.7427], ["H", "2i", 0.0282, 0.4814, 0.5824], ["H", "2i", 0.0773, 0.8249, 0.838], ["H", "2i", 0.1045, 0.1524, 0.4962], ["H", "2i", 0.1189, 0.4969, 0.2152], ["H", "2i", 0.1078, 0.8827, 0.936], ["H", "2i", 0.1828, 0.6587, 0.1091], ["H", "2i", 0.2093, 0.8929, 0.0632], ["H", "2i", 0.2094, 0.4371, 0.8163], ["H", "2i", 0.2244, 0.6552, 0.5338], ["H", "2i", 0.2001, 0.2796, 1.002], ["H", "2i", 0.2397, 0.9288, 0.1614], ["H", "2i", 0.22, 0.5018, 0.9505], ["H", "2i", 0.296, 0.3239, 0.4461], ["H", "2i", 0.3577, 0.9353, 0.8823], ["H", "2i", 0.4053, 0.2491, 0.8114], ["H", "2i", 0.4087, 0.9771, 0.4534], ["H", "2i", 0.4439, 0.3382, 0.9468], ["H", "2i", 0.4397, 0.4077, 0.2901], ["H", "2i", 0.4079, 0.3493, 0.5925], ["Ge", "2i", 0.2018, 0.8931, 0.6885], ["C", "2i", 0.0394, 0.5772, 0.5363], ["C", "2i", 0.0752, 0.7856, 0.2921], ["C", "2i", 0.1112, 0.2445, 0.449], ["C", "2i", 0.1216, 0.1756, 0.8833], ["C", "2i", 0.143, 0.8261, 0.1125], ["C", "2i", 0.1567, 0.9196, 0.3612], ["C", "2i", 0.1695, 0.9411, 0.8849], ["C", "2i", 0.1782, 0.6008, 0.2676], ["C", "2i", 0.2179, 0.2603, 0.8124], ["C", "2i", 0.2539, 0.3329, 0.9494], ["C", "2i", 0.3436, 0.8708, 0.4019], ["C", "2i", 0.3611, 0.5514, 0.3097], ["C", "2i", 0.4455, 0.687, 0.3761]], "relaxed_in": "r²SCAN+rVV10", "starting_structure": "a measured one from the Crystallography Open Database"}, "values": {"mean_charges_e": {"N": -1.35, "H": 0.01, "Ge": 1.01, "C": 0.11}, "charges_of_unlike_sites_e": {"H1": 0.02, "H2": 0.0, "H3": 0.01, "H4": 0.02, "H5": -0.01, "H6": 0.0, "H7": -0.01, "H8": 0.01, "H9": -0.01, "H10": 0.0, "H11": 0.01, "H12": 0.0, "H13": 0.02, "H14": 0.0, "H15": 0.02, "H16": 0.03, "H17": 0.01, "H18": 0.05, "H19": 0.03, "C1": 0.02, "C2": 0.44, "C3": 0.38, "C4": 0.1, "C5": -0.02, "C6": 0.44, "C7": -0.03, "C8": -0.05, "C9": 0.38, "C10": -0.02, "C11": -0.06, "C12": -0.03, "C13": -0.05}, "mean_basin_volumes_Å3": {"N": 12.8, "H": 6.9, "Ge": 26.7, "C": 9.1}}, "ground_state": {"method": "r²SCAN+rVV10", "program": "our DFT code", "energy_above_hull_meV_per_atom": 110, "magnetic_order": "none"}, "notes_on_the_results": {"notes": ["The basins leave out 5% of the cell, where the density is under 0.001 electrons per bohr³."]}, "run_times": {"this_property": ["Our DFT code, r²SCAN+rVV10 single point with Bader charges (70 atoms, 72 k-points): 39 s on 16 vCPUs (AMD EPYC)."]}}